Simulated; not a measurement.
{"material": "amorphous SiO₂/largely crystalline HfO₂ with an oxide layer of 75% Y and 25% Eu", "family": "dipole layers between amorphous silica and largely crystalline hafnia", "design": {"dopant": "Y", "codopant": "Eu", "share": 25}, "added_cations_1e14_per_cm2": {"Eu": 1.81, "Y": 5.44}, "method": "Learned potentials made this structure. NEP89 quenched the two films, and PET-MAD relaxed them, and then, with every mass set to 25 u, melted the middle of the stack at 5000 K, held it at 3200 K for 4.5 ps, cooled it to 1400 K in 9 ps and then to 100 K, and relaxed it. r²SCAN in VASP at 420 eV (PAW, Γ point, dipole correction) then relaxed it for up to 12 steps, towards 0.12 eV/Å. Atoms tagged 0 stayed where the potentials put them, and those tagged 2 moved as one body. A threshold shift is the vacuum step of a blank, which is the same stack with a layer of HfO₂, less this stack's. The learned potential is poor for open 4f shells, so it melted Y in place of Eu, and only the DFT relaxation tells the two apart. There Eu is trivalent, with its 4f electrons held in the core, so their levels are left out of the gap. Our DFT code has no PAW file of Eu, Gd or Yb with 4f in the core, so VASP calculated these cells. The undoped ones are our DFT code's.", "check_against_measurements": "This method missed its check: for six elements, differences between mean shifts were 0.32 V off, where 0.25 was allowed and predicting no change gives 0.44. That supports a large change's direction, and not its size. The other quantities are unchecked. No measured shift was compared for Eu. Measured with Y alone, in other stacks: −0.14 V for 0.1 nm of its oxide, and −0.22 V for 0.7 nm (Zheng et al., IEEE Transactions on Electron Devices, 2022).", "limits": "There is no silicon channel, gate metal or fixed charge, and the layer was put at the interface by hand. The potentials have no explicit long-range electrostatics. PET-MAD's energies favour large dipoles more than r²SCAN's do, so it probably exaggerates differences between layers. The slab's free faces can set its gap. The melt's height is fixed by an assumed volume for each oxide, which the added thickness mostly repeats.", "note": "This is one small glass. Its step scatters from glass to glass by 0.6 to 1.2 V, depending on the layer, so only the mean of many is a prediction. A state's shares are of its weight inside VASP's PAW spheres, and another division would give other shares.", "zero_of_the_shifts": "The blank only adds HfO₂ to HfO₂, which should shift nothing, yet its vacuum step lies 0.26 ± 0.05 V from that of the stack with no layer, for an unknown cause. So the zero of these shifts is unsure by about that much, and those from the blank were mostly more negative than the measured ones.", "threshold_shift_of_all_cells_V": {"mean": -0.601, "standard_error": 0.073, "cells": 128, "mean_from_the_stack_with_no_layer": -0.336}, "r2SCAN": {"vacuum_step_hafnia_less_silica_eV": -1.284, "slab_gap_eV": 4.486, "highest_filled_state_shares": {"O": 0.95, "Si": 0.01, "Hf": 0.01, "Y": 0.02, "Eu": 0.01}, "lowest_empty_state_shares": {"O": 0.22, "Si": 0.0, "Hf": 0.47, "Y": 0.21, "Eu": 0.09}, "threshold_shift_V": -0.304, "largest_force_left_eV_per_angstrom": 0.102, "dopants": {"Eu": {"effective_coordination_number": 6.22, "oxygen_bond_angstrom": 2.303, "share_of_its_oxygens_on_Si": 0.27, "share_of_its_oxygens_on_Hf": 0.82}, "Y": {"effective_coordination_number": 5.51, "oxygen_bond_angstrom": 2.281, "share_of_its_oxygens_on_Si": 0.44, "share_of_its_oxygens_on_Hf": 0.67}}, "Si_O_Si_bridges": 42, "oxygens_on_one_Si": 12, "O_O_bonds": 0}, "structure_from_the_learned_potentials": {"cell_angstrom": [10.5, 10.5, 29.0], "elements": "O Si O O Si O O O O O O O Si Si O O Si Si O O Si O O O O O O Si Si O Si Si O Si Si Si O Si O O O Si Si O O O O O Si Si O O Si Si O O O O O O Si O O O O Si O O O O Si O O O O Hf O O Hf O O O O O O O Hf O O O O O O Hf O O O O Hf O O O Hf Hf O O Hf Hf O O O O O O O O Hf O Hf O Hf Hf O Hf O Hf O Hf O Hf Hf O Hf O O Hf O Hf Hf O O Hf O Hf O Y O O Y Y O O Y O Eu O Y O O O Y Eu O O", "tags": "11101010001001110000010010011111101100010101111100010010000101001011001012222211221111222121212211221211112221111112122212222121211121212221121111111111111111111111", "positions_angstrom": [[2.426, 5.377, 14.697], [1.705, 7.45, 11.55], [1.142, 9.706, 18.876], [10.174, 3.996, 5.098], [4.283, 1.103, 10.643], [6.128, 1.006, 5.576], [3.456, 2.244, 9.75], [4.032, 7.667, 8.2], [0.287, 7.834, 7.414], [8.171, 8.088, 7.764], [4.312, 1.26, 12.236], [9.475, 1.37, 5.49], [5.433, 10.312, 6.471], [3.481, 3.878, 9.473], [9.854, 8.516, 9.739], [1.764, 0.877, 15.086], [9.619, 8.668, 8.164], [2.504, 10.096, 6.732], [2.319, 4.42, 5.477], [2.261, 8.677, 5.93], [0.765, 8.012, 5.87], [6.894, 7.124, 9.762], [1.303, 0.606, 6.359], [10.314, 9.224, 5.259], [9.121, 10.223, 11.588], [5.412, 8.695, 6.153], [7.575, 3.194, 5.4], [3.994, 4.966, 14.581], [7.65, 0.269, 11.12], [4.627, 4.72, 10.336], [6.89, 7.782, 11.224], [0.168, 0.735, 14.96], [10.075, 4.17, 9.746], [4.936, 7.294, 6.896], [5.435, 5.215, 11.723], [0.682, 4.6, 10.873], [6.409, 2.52, 7.703], [6.594, 1.3, 8.764], [6.242, 6.45, 7.343], [2.086, 4.279, 10.173], [8.523, 5.543, 8.322], [9.573, 8.707, 11.316], [10.264, 0.127, 6.143], [7.957, 0.879, 9.595], [0.148, 3.905, 12.25], [5.749, 1.538, 10.097], [5.742, 6.863, 11.904], [4.506, 4.9, 13.029], [9.132, 2.937, 5.807], [0.816, 5.0, 5.731], [6.099, 10.469, 7.954], [2.501, 7.945, 10.253], [6.217, 2.586, 6.077], [9.75, 4.507, 8.196], [3.937, 2.336, 17.963], [9.269, 3.171, 7.411], [0.504, 5.069, 7.329], [4.152, 6.164, 6.019], [0.719, 6.55, 5.166], [4.09, 10.01, 10.184], [3.755, 4.588, 6.25], [7.303, 1.37, 12.256], [2.544, 9.824, 8.324], [3.454, 4.271, 7.813], [6.676, 9.419, 11.166], [7.463, 6.754, 8.336], [2.479, 7.375, 12.926], [6.849, 4.453, 11.773], [3.888, 0.28, 6.33], [4.923, 3.544, 5.751], [3.397, 8.837, 9.258], [9.679, 10.195, 7.606], [1.844, 7.326, 19.137], [2.78, 2.44, 21.882], [0.054, 2.431, 22.076], [4.184, 7.681, 22.372], [2.812, 0.682, 23.833], [8.064, 0.683, 23.833], [8.258, 2.318, 15.99], [7.53, 7.534, 15.777], [0.048, 5.928, 22.081], [8.058, 4.182, 23.847], [4.146, 4.116, 20.305], [7.224, 5.674, 17.559], [9.014, 2.334, 18.216], [10.305, 7.744, 16.555], [9.431, 4.178, 22.372], [2.808, 4.18, 23.842], [0.373, 0.676, 23.891], [4.981, 5.635, 15.678], [2.772, 5.925, 21.884], [4.098, 3.293, 15.0], [8.021, 5.926, 21.886], [7.942, 5.803, 19.599], [8.031, 2.442, 21.886], [0.055, 9.426, 22.073], [4.155, 9.476, 18.071], [4.061, 7.734, 20.336], [1.522, 2.43, 23.464], [8.061, 7.679, 23.837], [4.632, 0.783, 15.85], [5.62, 7.686, 23.902], [8.905, 6.169, 16.253], [2.99, 2.076, 16.114], [7.436, 0.638, 15.214], [9.192, 4.14, 20.203], [4.184, 4.182, 22.371], [6.773, 2.434, 23.469], [5.301, 9.43, 22.08], [6.605, 0.711, 19.584], [9.162, 0.655, 20.248], [1.174, 1.971, 18.981], [9.275, 7.715, 20.223], [6.7, 4.143, 19.541], [4.44, 5.989, 18.25], [0.37, 7.679, 23.896], [7.733, 2.476, 19.782], [5.624, 0.682, 23.894], [9.436, 7.677, 22.369], [5.617, 4.182, 23.9], [7.663, 9.387, 19.699], [4.19, 0.684, 22.368], [2.809, 7.679, 23.839], [6.768, 5.931, 23.472], [5.305, 2.435, 22.079], [10.272, 0.669, 18.577], [5.297, 5.934, 22.085], [3.001, 9.3, 19.659], [2.778, 9.429, 21.883], [3.192, 5.911, 19.744], [0.037, 7.868, 18.613], [6.823, 7.592, 19.403], [1.521, 9.426, 23.464], [9.114, 9.42, 18.269], [8.03, 9.429, 21.884], [2.916, 2.599, 19.766], [0.367, 4.178, 23.898], [9.441, 0.678, 22.366], [6.771, 9.431, 23.466], [3.68, 0.687, 20.2], [7.282, 3.178, 14.458], [1.517, 5.926, 23.468], [9.95, 0.797, 16.49], [5.426, 0.569, 17.703], [9.632, 5.991, 18.279], [0.903, 7.739, 14.367], [6.633, 2.32, 17.285], [1.876, 4.428, 19.325], [8.469, 9.438, 16.022], [5.493, 4.248, 17.477], [9.378, 4.145, 16.19], [9.93, 2.064, 14.332], [5.695, 1.59, 13.945], [10.265, 9.731, 14.516], [0.133, 3.918, 18.212], [0.764, 6.192, 11.137], [5.782, 7.483, 17.303], [1.501, 3.338, 16.456], [10.02, 6.089, 14.505], [0.473, 8.473, 12.09], [8.371, 3.247, 12.546], [0.61, 4.174, 14.552], [6.728, 9.56, 17.554], [8.417, 7.669, 11.829]]}, "structure_after_r2SCAN": {"cell_angstrom": [10.5, 10.5, 29.0], "elements": "O Si O O Si O O O O O O O Si Si O O Si Si O O Si O O O O O O Si Si O Si Si O Si Si Si O Si O O O Si Si O O O O O Si Si O O Si Si O O O O O O Si O O O O Si O O O O Si O O O O Hf O O Hf O O O O O O O Hf O O O O O O Hf O O O O Hf O O O Hf Hf O O Hf Hf O O O O O O O O Hf O Hf O Hf Hf O Hf O Hf O Hf O Hf Hf O Hf O O Hf O Hf Hf O O Hf O Hf O Y O O Y Y O O Y O Eu O Y O O O Y Eu O O", "tags": "11101010001001110000010010011111101100010101111100010010000101001011001012222211221111222121212211221211112221111112122212222121211121212221121111111111111111111111", "positions_angstrom": [[2.409, 5.271, 14.559], [1.735, 7.375, 11.494], [1.09, 9.408, 18.585], [10.174, 3.996, 5.098], [4.257, 1.065, 10.589], [6.128, 1.006, 5.576], [3.478, 2.198, 9.654], [4.032, 7.667, 8.2], [0.287, 7.834, 7.414], [8.171, 8.088, 7.764], [4.234, 1.242, 12.177], [9.475, 1.37, 5.49], [5.433, 10.312, 6.471], [3.508, 3.836, 9.427], [9.834, 8.468, 9.734], [1.711, 0.777, 14.729], [9.619, 8.668, 8.164], [2.504, 10.096, 6.732], [2.319, 4.42, 5.477], [2.261, 8.677, 5.93], [0.765, 8.012, 5.87], [6.918, 7.097, 9.776], [1.303, 0.606, 6.359], [10.314, 9.224, 5.259], [9.147, 10.191, 11.551], [5.412, 8.695, 6.153], [7.575, 3.194, 5.4], [3.971, 4.862, 14.399], [7.677, 0.227, 11.076], [4.677, 4.688, 10.23], [6.895, 7.746, 11.237], [0.118, 0.528, 14.68], [10.098, 4.143, 9.714], [4.936, 7.294, 6.896], [5.45, 5.166, 11.627], [0.714, 4.51, 10.83], [6.409, 2.52, 7.703], [6.594, 1.3, 8.764], [6.242, 6.45, 7.343], [2.134, 4.213, 10.175], [8.523, 5.543, 8.322], [9.588, 8.664, 11.312], [10.264, 0.127, 6.143], [7.966, 0.863, 9.565], [0.158, 3.721, 12.133], [5.742, 1.499, 10.093], [5.742, 6.808, 11.891], [4.45, 4.763, 12.85], [9.132, 2.937, 5.807], [0.816, 5.0, 5.731], [6.099, 10.469, 7.954], [2.476, 7.89, 10.184], [6.217, 2.586, 6.077], [9.75, 4.507, 8.196], [3.898, 2.049, 17.684], [9.269, 3.171, 7.411], [0.504, 5.069, 7.329], [4.152, 6.164, 6.019], [0.719, 6.55, 5.166], [4.096, 9.961, 10.174], [3.755, 4.588, 6.25], [7.299, 1.338, 12.18], [2.544, 9.824, 8.324], [3.454, 4.271, 7.813], [6.692, 9.386, 11.159], [7.463, 6.754, 8.336], [2.544, 7.313, 12.848], [6.874, 4.427, 11.706], [3.888, 0.28, 6.33], [4.923, 3.544, 5.751], [3.386, 8.814, 9.24], [9.679, 10.195, 7.606], [1.8, 7.022, 18.81], [2.721, 2.141, 21.53], [-0.004, 2.133, 21.725], [4.126, 7.382, 22.02], [2.754, 0.384, 23.481], [8.005, 0.385, 23.482], [8.243, 2.071, 15.818], [7.505, 7.293, 15.511], [-0.011, 5.629, 21.729], [7.999, 3.884, 23.496], [4.117, 3.825, 19.982], [7.184, 5.381, 17.24], [8.967, 2.031, 17.923], [10.262, 7.482, 16.296], [9.372, 3.88, 22.02], [2.75, 3.881, 23.491], [0.315, 0.378, 23.54], [4.998, 5.579, 15.408], [2.713, 5.627, 21.533], [4.107, 3.206, 14.896], [7.963, 5.627, 21.535], [7.859, 5.519, 19.283], [7.972, 2.143, 21.535], [-0.004, 9.128, 21.721], [4.079, 9.156, 17.725], [4.018, 7.438, 19.993], [1.463, 2.132, 23.113], [8.002, 7.38, 23.486], [4.615, 0.579, 15.622], [5.561, 7.387, 23.55], [8.849, 5.916, 15.984], [2.991, 1.849, 15.839], [7.42, 0.443, 14.99], [9.107, 3.849, 19.885], [4.126, 3.884, 22.02], [6.714, 2.135, 23.117], [5.242, 9.132, 21.728], [6.534, 0.406, 19.328], [9.091, 0.363, 19.922], [1.123, 1.662, 18.757], [9.23, 7.457, 19.912], [6.644, 3.875, 19.226], [4.399, 5.673, 17.93], [0.311, 7.381, 23.545], [7.635, 2.185, 19.434], [5.565, 0.384, 23.543], [9.377, 7.378, 22.017], [5.558, 3.884, 23.549], [7.622, 9.106, 19.375], [4.131, 0.385, 22.016], [2.75, 7.38, 23.488], [6.709, 5.633, 23.12], [5.247, 2.136, 21.727], [10.24, 0.383, 18.291], [5.239, 5.635, 21.734], [2.946, 8.987, 19.328], [2.72, 9.131, 21.532], [3.164, 5.617, 19.419], [-0.01, 7.602, 18.33], [6.794, 7.306, 19.088], [1.462, 9.128, 23.112], [9.074, 9.151, 17.954], [7.972, 9.131, 21.533], [2.878, 2.316, 19.453], [0.308, 3.879, 23.546], [9.382, 0.38, 22.015], [6.712, 9.132, 23.114], [3.677, 0.371, 19.829], [7.205, 3.058, 14.41], [1.458, 5.628, 23.117], [9.962, 0.568, 16.232], [5.334, 0.283, 17.516], [9.544, 5.758, 17.998], [0.9, 7.505, 14.252], [6.607, 2.019, 17.148], [1.864, 4.123, 19.091], [8.42, 9.198, 15.745], [5.471, 3.978, 17.112], [9.37, 3.895, 15.944], [9.816, 1.843, 14.102], [5.686, 1.459, 13.805], [10.235, 9.504, 14.296], [0.076, 3.668, 17.989], [0.794, 6.09, 11.163], [5.71, 7.216, 16.986], [1.544, 3.092, 16.278], [9.982, 5.854, 14.27], [0.502, 8.382, 12.025], [8.362, 3.2, 12.495], [0.635, 3.928, 14.371], [6.665, 9.316, 17.283], [8.42, 7.65, 11.863]]}, "run_times": ["melt and quench of 2 cells with the learned potential PET-MAD, 64 runs (164 atoms): 2,312 to 5,777 s each on 4 vCPUs (AMD EPYC, Intel Xeon).", "r²SCAN relaxation in VASP, 128 runs (164 atoms): 1,114 to 4,416 s each on 16 vCPUs (AMD EPYC, Intel Xeon).", "HSE06 single point in VASP, 4 runs (164 atoms): 1,417 to 2,151 s each on 16 vCPUs (AMD EPYC)."]}